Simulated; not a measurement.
{"formula": "TiSe", "space_group": "P2_1/m", "property": "optical response and colour of a metal", "method": {"name": "r²SCAN+rVV10", "program": "dft", "known_error": "In our tests on 21 metals, its reflectance near 633 nm missed the measured one by 4 percentage points in the median, but by 19 to 28 in copper, TiN and AuAl₂, and in an earlier test by 38 in VN."}, "notes": ["The spectrum is that of independent particles, without local fields or spin–orbit coupling. The free electrons' damping isn't calculated, but taken as 0.1 eV. The transitions between bands are smeared by 0.1 eV, and their lifetimes, which would smooth peaks and dips, are left out.", "A reflectance is a flat surface's at normal incidence, and the colour is that of its mirror reflection in daylight. They and ε are means over polarisations. The film is free-standing and has that mean ε, and the sunlight is AM1.5G. The sphere is far smaller than the wavelength, and a value for a range is a mean over photon energy. The dip is the lowest clear local minimum from 390 to 750 nm, and its place is only rough.", "Local fields would change ε most for light polarised perpendicular to its layers.", "The lowest plasmon is taken as the first energy at which ε₁ rises through zero with an ε₂ under 2, or under 5 if that zero is sharp. The strongest peak of energy loss can lie far higher. Over 8 eV ε₁ often grazes zero, so the plasmon can be many eV wide, and another zero could have counted. Its energy hasn't been tested against measurement."], "structure": {"cell": {"a": 3.392, "b": 3.387, "c": 6.427, "beta": 90.53}, "sites": [["Ti", "2e", 0.2416, 0.25, 0.1303], ["Se", "2e", 0.2537, 0.25, 0.7157]], "relaxed_in": "r²SCAN+rVV10", "starting_structure": "a calculated one from the Alexandria database"}, "values": {"unscreened_plasma_energy_of_free_electrons_eV": 2.27, "least_unscreened_plasma_energy_over_polarisations_eV": 1.4, "polarisation_of_plasmon_and_onset": "in the direction in which the crystal conducts best", "lowest_plasmon_eV": 20.5, "interband_onset_eV": null, "reflectance_percent": {"450 nm": 29, "550 nm": 44, "633 nm": 49, "650 nm": 48}, "permittivity_at_633_nm": {"ε1": -0.1, "ε2": 14}, "dip_in_reflectance": {"wavelength_nm": 470, "reflectance_percent": 29}, "interband_ε2": {"0.5 eV": 74, "0.75 eV": 23, "1 eV": 14, "1.25 eV": 14, "1.5 eV": 15, "2 eV": 14, "3 eV": 7.4, "5 eV": 9.7}, "plasmonic_quality_−ε1/ε2_at_633_nm": 0.01, "colour_CIELAB": {"L*": 71, "a*": 3, "b*": 18, "C*": 18}, "sunlight_absorbed_by_an_opaque_piece_percent": 53, "daylight_through_a_10_nm_film_percent": 42, "width_of_hyperbolic_range_eV": 0.0, "absorption_of_a_small_sphere_in_water_um2_per_um3": {"400 to 700 nm": 19, "700 to 1350 nm": 7.7}, "mean_interband_ε2_from_800_to_2500_nm": 22}, "ground_state": {"method": "r²SCAN+rVV10", "program": "dft", "energy_above_hull_meV_per_atom": 73, "magnetic_order": "none"}, "notes_on_the_results": {"notes": ["The free electrons' plasma energy is 2.27 eV (2.6 along a, 2.6 along b and 1.4 along c). The plasmon is given for light polarised in the direction in which the crystal conducts best. That polarisation's ε₁ first rises through zero at 0.18 eV, but with an ε₂ of 312 that is too damped to count as a plasmon. The lowest zero that is sharp, or has little loss, is the plasmon at 20.50 eV.", "Up to 8 eV, the mean ε₂ of the transitions between bands has local peaks of 8.8 at 3.5 eV and 11 at 4.8 eV. For light polarised in the direction in which the crystal conducts best, the ε₂ of the transitions between bands is already over 1 at 0.3 eV, the lowest energy that is looked at, so no onset is given. A clear window, in which it stays under 1 just above the plasmon, is looked for only where the plasmon lies under 5 eV.", "At 633 nm, by axis, ε is −3.0 + 16i along b, −2.8 + 15i at 10° from a and 5.5 + 12i nearly perpendicular to the ab plane. Depending on the polarisation, the reflectance runs from 39 to 54%, a contrast of 15 points.", "Between 0.5 and 5 eV, a small sphere of it in water absorbs with its most prominent peak at 2.34 eV, where its cross-section for each volume is 28 μm² per μm³ and ε is −1.4 + 7.4i for the polarisation that absorbs most. By 5 eV that cross-section has risen further, to 44. The sphere's plasmon needs ε₁ near −3.5 and a small ε₂.", "From 6.23 eV to 7.44 eV, ε₁ is negative for one polarisation and positive for another, and that is the widest of several such stretches. But to count as hyperbolic it has to be larger in size than ε₂ in both, and no such range is 0.05 eV wide. Within that stretch it comes nearest at 6.88 eV, where ε is −3.1 + 5.4i perpendicular to the bc plane and 1.4 + 6.7i along c.", "The remaining notes are on the crystal's structure and ground state.", "The crystal lies 73 meV per atom above another structure of this formula, one built by analogy with a form of TiS, in space group P-6m2.", "Another structure of this formula, a measured one (COD 1538229) in space group Pnma, lies 54 meV per atom below the crystal."]}, "run_times": {"this_property": ["r²SCAN+rVV10 single point with independent-particle optics (4 atoms, 800 k-points, 400-point k-mesh for the optics, 62 bands, k·p interpolation between the k-points): 38 s on 4 vCPUs (AMD EPYC)."]}}